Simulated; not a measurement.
{"formula": "AgGa4S7", "space_group": "Pmn2_1", "property": "effective masses", "method": {"name": "r²SCAN+rVV10 without spin–orbit coupling or phonons, as the bare bands' conductivity masses, averaged over each edge's carriers at 300 K", "program": "The DFT code and BoltzTraP2 26.3.1", "known_error": "Our tests don't cover masses that fail their checks, or that are from a gap under 0.1 eV."}, "notes": ["The remaining notes are on the crystal's structure and ground state.", "r²SCAN+rVV10 can choose the wrong magnetic order, or give one to a crystal that really has none."], "caution": "Some of these results are doubtful; see the notes after them.", "structure": {"cell": {"a": 14.248, "b": 6.572, "c": 6.139}, "sites": [["Ag", "2a", 0, 0.1663, 0], ["Ga", "4b", 0.1272, 0.6711, 0.1101], ["Ga", "4b", 0.2395, 0.8262, 0.5938], ["S", "2a", 0, 0.802, 0.9412], ["S", "4b", 0.1089, 0.6666, 0.4734], ["S", "4b", 0.143, 0.3603, 0.9491], ["S", "4b", 0.243, 0.1575, 0.4691]], "relaxed_in": "r²SCAN+rVV10", "starting_structure": "a calculated one from the Alexandria database"}, "values": {"electron_mass_mₑ": null, "hole_mass_mₑ": null}, "ground_state": {"method": "r²SCAN+rVV10", "program": "dft", "energy_above_hull_meV_per_atom": 133, "magnetic_order": "ferromagnetic", "kind_of_order_is_decided_in_this_method": false}, "notes_on_the_results": {"notes": ["Carrier masses, by BoltzTraP2 on the DFT code's bands in r²SCAN+rVV10 without spin–orbit coupling, whose gap is 0.05 eV. They are averaged over the carriers in all of a band edge's valleys at 300 K, with one relaxation time. Below, k is in the reciprocal axes of the conventional cell. The figures in these notes are only a guide, and aren't given as values.", "Electrons, whose edge lies at a point near k = (0.5, 0.25, 0.49): 0.19 mₑ along a, 7.50 along c and 16.7 along b, with a harmonic mean of 0.54. Their density-of-states mass, that of one band with both spins which would hold as many carriers as all their valleys do, is 2.51 mₑ. Two bands of one spin meet at the edge, to within 5 meV. The other spin's edge lies about 2.65 eV higher.", "Holes, whose edge lies at a point near k = (0, 0.1, 0): 0.37 mₑ along a, 3.45 along b and 12.1 along c, with a harmonic mean of 0.98. Their density-of-states mass, that of one band with both spins which would hold as many carriers as all their valleys do, is 1.79 mₑ. At the edge's own wavevector, the next band of its spin lies 0.12 eV lower. Among the states within 0.1 eV of the edge, that vertical distance falls to zero. The other spin's edge lies about 0.11 eV lower.", "With a gap under 0.1 eV the masses are unsure, since a slight error in the levels could close it, or change a light mass greatly.", "The remaining notes are on the crystal's structure and ground state.", "The magnetic order is undecided, since the lowest states are too close to rank with confidence.", "In r²SCAN+rVV10, a gap as narrow as this crystal's is often half the real one, or less."]}, "run_times": {"this_property": ["r²SCAN+rVV10 single point with band energies, 7 runs (24 atoms, 168 k-points, spin-polarised): from 29 s (bands at 2 k-points) to 7.4 min (bands at 320 k-points) on 16 vCPUs, summing to 21 min.", "BoltzTraP2, band interpolation and Boltzmann transport (24 atoms, 12 bands, 650 irreducible k-points): 10 s on 4 vCPUs (Intel Xeon).", "Together these used 5.7 vCPU-hours."]}}